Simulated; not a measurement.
{"formula": "CsCaH2F", "space_group": "P4/mmm", "property": "Bader charges", "method": {"name": "r²SCAN, with Bader's analysis of the density", "program": "our DFT code", "known_error": "In our tests on over 100 crystals, our DFT code's and VASP's mean charges of an element differed by 0.01 e in the median, and by about 0.3 e at most, in perchlorates, where our DFT code's match a calculation with all the electrons."}, "notes": ["A Bader charge is not an oxidation state: in a salt it's usually smaller, and in an alloy it also counts how the atoms share the space.", "Our own script averages the atoms' charges, and gives any maximum of the density on a bond between two like atoms of a non-metal or metalloid to those atoms.", "The remaining notes are on the crystal's structure and ground state.", "The gap in r²SCAN is typically 20 to 30% too narrow, by our tests."], "structure": {"cell": {"a": 4.587, "c": 4.519}, "sites": [["Cs", "1a", 0, 0, 0], ["Ca", "1d", 0.5, 0.5, 0.5], ["H", "2e", 0, 0.5, 0.5], ["F", "1c", 0.5, 0.5, 0]], "relaxed_in": "r²SCAN", "starting_structure": "a calculated one from the Alexandria database"}, "values": {"mean_charges_e": {"Cs": 0.8, "Ca": 1.57, "H": -0.75, "F": -0.87}, "mean_basin_volumes_Å3": {"Cs": 35.1, "Ca": 13.5, "H": 14.9, "F": 16.7}}, "ground_state": {"method": "r²SCAN", "program": "our DFT code", "energy_above_hull_meV_per_atom": 6, "magnetic_order": "none"}, "run_times": {"this_property": ["Our DFT code, r²SCAN single point with Bader charges (5 atoms, 392 k-points): 4 s on 4 vCPUs (Intel Xeon)."]}}